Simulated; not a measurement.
{"material": "amorphous Si₆₅P₁₅Ca₁₀Y₁₀ oxide", "family": "silicate glasses and oxynitrides", "design": {"base": "Si", "second": "Y", "second_percent": 10, "third": "Ca", "third_percent": 10, "fourth": "P", "fourth_percent": 15, "nitrogen": 0}, "nominal_atomic_percent": {"Ca": 3.42, "O": 65.81, "P": 5.13, "Si": 22.22, "Y": 3.42}, "method": "The learned potential PET-MAD-S 1.6 cooled 6 melts of about 100 atoms (starting temperature 3900 to 4300 K) at 85 to 95 K/ps, with its pressure corrected to DFT's, to 45% of their starting temperature, and then to 300 K in a few ps. r²SCAN+rVV10 then relaxed each glass's atoms and volume at 0 K. Springs kept the hot anions from pairing. So fast a quench leaves more disorder than a real glass has, and the composition may really crystallise or unmix. VASP then calculated the cells in r²SCAN+rVV10 at one k-point, without spin. A cell counts as relaxed if no force is over 0.15 eV/Å. A learned potential proposes how the ions follow a strain or a field, and directions in which it slides are pinned. That can leave one cell's modulus a fifth too high. The moduli are Voigt's averages, an upper bound. Neighbours are counted within 1.32 times the cation's usual distance to its three nearest anions, and their means are over the cations. The mean bond length averages each kind of bond's median. The formation energy is from the elements' crystals and molecules, whose runs had their own cutoff and k-meshes, with no correction. The electrons' responses are plain r²SCAN's. The spectrum is of independent electrons on a finer mesh, with the empty bands raised by HSE06's shift. Tauc's line is fitted where α is 30,000 to 200,000 per cm, and no gap is given where it ends well below the cells' lowest transitions. The index is at 633 nm, from ε∞ in a finite field, with that spectrum's dispersion.", "check_against_measurements": {"summary": "Against measurements on dense films and bulk glasses of oxides and oxynitrides, this method's mean error, and its root-mean-square error in a change, were: density 1% low and 5% (45 cases); Young's modulus 18% low and 21% (29 cases); index 1% high and 3% (34 cases); dielectric constant κ 3% low and 37% (76 cases); Tauc gap 13% low and 23% (31 cases, and 1 with no value). Over amorphous materials of all sorts, they were 1% high and 2% for 50 bond lengths, and 1% high and 13% for 53 coordination numbers. No formation energy or thermal conductivity was compared.", "properties": {"density": {"bar": "met", "least_change_taken_as_resolved": "12%"}, "Young's modulus": {"bar": "missed, with an error in a change of 21% (23% among films), against a bar of 11% and 64% for predicting no change", "least_change_taken_as_resolved": "26%"}, "refractive index": {"bar": "missed, with an error in a change of 4.1% among films, against a bar of 3.5% and 19% for predicting no change", "least_change_taken_as_resolved": "7%"}, "dielectric constant κ": {"bar": "missed, with an error in a change of 37% (45% among films), against a bar of 15% and 90% for predicting no change", "least_change_taken_as_resolved": "45%"}, "Tauc gap": {"bar": "missed, with an error in a change of 23%, against a bar of 9% and 39% for predicting no change", "least_change_taken_as_resolved": "26%"}, "mean bond length": {"bar": "missed, with an error in a change of 2.7% among films, against a bar of 2% and 22% for predicting no change", "least_change_taken_as_resolved": "4%"}, "mean coordination number": {"bar": "missed, with an error in a change of 13% (15% among films), against a bar of 10% and 69% for predicting no change", "least_change_taken_as_resolved": "17%"}}}, "density_g_per_cm3": {"mean": 2.638, "standard_error": 0.037, "cells": 6}, "youngs_modulus_gpa": {"mean": 63.658, "standard_error": 1.553, "cells": 6}, "refractive_index": {"mean": 1.542, "standard_error": 0.009, "cells": 4}, "static_dielectric_constant": {"mean": 5.526, "standard_error": 0.234, "cells": 4}, "tauc_gap_ev": {"mean": 6.939, "standard_error": 0.105, "cells": 4}, "mean_coordination": {"mean": 4.361, "standard_error": 0.034, "cells": 6}, "mean_bond_length_angstrom": {"mean": 1.802, "standard_error": 0.011, "cells": 6}, "formation_energy_ev_per_atom": {"mean": -2.999, "standard_error": 0.01, "cells": 6}, "reuss_lower_bound_on_youngs_modulus_gpa": 55.449, "neighbours": {"Ca": {"O": {"number": 5.8, "median_distance_angstrom": 2.39}}, "O": {"Ca": {"number": 0.294, "median_distance_angstrom": 2.39}, "P": {"number": 0.311, "median_distance_angstrom": 1.536}, "Si": {"number": 1.347, "median_distance_angstrom": 1.623}, "Y": {"number": 0.311, "median_distance_angstrom": 2.285}}, "P": {"O": {"number": 3.968, "median_distance_angstrom": 1.536}}, "Si": {"O": {"number": 4.0, "median_distance_angstrom": 1.623}}, "Y": {"O": {"number": 5.857, "median_distance_angstrom": 2.285}}}, "spectrum": {"note": "Near and below the gap it includes the defect states that so fast a quench leaves.", "photon_energy_ev": [5.9, 6.4, 6.9, 7.4, 7.9, 8.4, 8.9, 9.4, 9.9], "epsilon_2": [0.001, 0.008, 0.028, 0.108, 0.255, 0.483, 0.924, 1.267, 1.463]}, "notes_on_the_results": {"remarks": ["HSE06's highest filled and lowest empty levels at Γ, which may be a defect's, lie 6.10, 5.40, 5.87, 6.04 eV apart in the cells. It puts the six levels on each side of the gap 1.17 eV further apart, on average, than r²SCAN does.", "Tauc's line is fitted to the cells' mean r²SCAN spectrum of independent electrons, raised by that much, where α is 30,000 to 200,000 cm⁻¹. α first reaches 10,000 cm⁻¹ at 7.05 eV and 100,000 cm⁻¹ at 8.35 eV.", "The cells' own indices are 1.554, 1.515, 1.545, 1.553, and those cells' mean density is 2.615 g/cm³."]}, "run_times": ["melt and quench on the learned potential PET-MAD-S 1.6 (with VASP's single points, to correct its pressure), 6 runs (97 to 103 atoms): 5,949 to 8,069 s each on 4 vCPUs (AMD EPYC).", "r²SCAN+rVV10 relaxation in VASP, 6 runs (97 to 103 atoms): 403 to 2,114 s each on 16 vCPUs (AMD EPYC).", "r²SCAN response to a field in VASP, 4 runs (97 to 103 atoms): 1,231 to 2,361 s each on 16 vCPUs (AMD EPYC).", "r²SCAN+rVV10 force constants in VASP, 4 runs (97 to 103 atoms): 537 to 1,194 s each on 16 vCPUs (AMD EPYC, Intel Xeon).", "r²SCAN+rVV10 elastic constants in VASP, 6 runs (97 to 103 atoms): 746 to 1,258 s each on 16 vCPUs (AMD EPYC, Intel Xeon).", "HSE06 levels in VASP, 4 runs (97 to 103 atoms): 169 to 257 s each on 16 vCPUs (AMD EPYC, Intel Xeon).", "r²SCAN optical spectrum in VASP, 4 runs (97 to 103 atoms): 485 to 835 s each on 16 vCPUs (AMD EPYC).", "r²SCAN response to a field in VASP (again, by damped steps, as the Born charges had missed their sum rule), 2 runs (97 to 102 atoms): 2,901 to 3,381 s each on 16 vCPUs (AMD EPYC)."]}